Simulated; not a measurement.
{"formula": "Li2ZnSiSe4", "space_group": "Pc", "property": "spin–orbit splittings at the band edges", "method": {"name": "r²SCAN with spin–orbit coupling", "program": "dft", "known_error": "In our tests on 11 semiconductors with no atom heavier than tellurium, r²SCAN's split-off energies were typically 5% under the measured ones (in Carrier and Wei, arXiv:cond-mat/0403409), while its gaps are usually too narrow, and its spin splittings have had only one test against measurement (Sakano et al., arXiv:1205.3005)."}, "notes": ["The bands, and so the gap, were made self-consistent with spin–orbit coupling, with no atom moved.", "Coordinates of k are in the reciprocal axes of the conventional cell.", "The remaining notes are on the crystal's structure and ground state.", "The gap in r²SCAN is typically 20 to 30% too narrow, by our tests."], "values": {"r²SCAN_gap_without_the_coupling_eV": 3.24, "r²SCAN_gap_with_the_coupling_eV": 3.14, "valence_top_at": "Γ", "conduction_bottom_at": "near k = (0.38, 0.02, −0.38)", "valence_spin_splitting_meV": 0, "valence_spin_splitting_coefficient_α_eV_Å": 0.09, "conduction_spin_splitting_meV": 10}, "structure": {"cell": {"a": 6.529, "b": 6.807, "c": 10.469, "beta": 128.3}, "sites": [["Li", "2a", 0, 0.1537, 0], ["Li", "2a", 0.2503, 0.326, 0.7577], ["Zn", "2a", 0.7403, 0.3181, 0.2487], ["Si", "2a", 0.4948, 0.1793, 0.5019], ["Se", "2a", 0.1425, 0.1924, 0.4992], ["Se", "2a", 0.3846, 0.3209, 0.27], ["Se", "2a", 0.6137, 0.1377, 0.0071], ["Se", "2a", 0.8354, 0.3356, 0.7304]], "relaxed_in": "r²SCAN", "starting_structure": "a guess, made by putting other elements into a known structure and scaling its cell"}, "ground_state": {"method": "r²SCAN", "program": "dft", "energy_above_hull_meV_per_atom": 0, "magnetic_order": "none"}, "notes_on_the_results": {"notes": ["Without the coupling, neither edge is a threefold level that lies clear of the other bands, so no split-off energy is given.", "Spins at the valence edge: the band's two branches lie within 1 meV of each other. Near Γ they part by 2αk, with a linear coefficient α of 0.09 eV Å along [0 1 0] and next to nothing across it. The spins keep mostly to one axis, roughly along [1 0 1]. Their component along it makes up 100% of their squared length, with each direction of k weighted by its splitting squared. Rashba's pattern makes up 52% of the spins' squared length, with the same weights.", "Spins at the conduction edge: the band's two branches lie 9.7 meV apart. The edge lies 0.122 Å⁻¹ from the zone-boundary point k = (0.5, 0, −0.5), where time reversal makes them meet, and 135 meV lower than the band there. That is more than the splitting, so the edge has been moved by something else, and no linear coefficient describes it."]}, "run_times": {"this_property": ["r²SCAN+SOC single point with band energies (16 atoms, 36 k-points, with a search for the band edges over many further k-points): 60 s on 16 vCPUs (AMD EPYC)."]}}